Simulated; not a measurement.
{"formula": "Nb2Ru2SbAs", "space_group": "Pm", "property": "refractive index and optical absorption", "method": {"name": "r²SCAN by independent particles, moved to HSE06's gap, without excitons, local fields, phonons or spin–orbit coupling", "program": "dft", "known_error": "In our tests on 54 crystals with direct gaps over 1.2 eV, it missed the refractive index measured below the gap by 3% on average, while Abbe numbers were about a quarter too high, and absorption near the edge was often only half the measured."}, "notes": ["If p, d or f levels of Sb form a band edge, spin–orbit coupling mixes them, which can brighten a weak or forbidden transition, though not one that parity forbids.", "The onsets share the error of HSE06's gap. In our tests on 13 compounds of Ru, Rh or Os without moments, to which it gave under 2.3 eV, HSE06's gap was always wider than the measured one, by 0.35 eV on average.", "Coordinates of k are in the reciprocal axes of the conventional cell."], "caution": "Some of these results are doubtful; see the notes after them.", "values": {"refractive_index_at_long_wavelengths": 4.25, "electronic_permittivity": 18.1, "refractive_index_at_589_nm": 5.64, "refractive_index_at_589_nm_by_polarisation": {"along b": 5.62, "at 16° from a": 5.63, "at 35° from c": 5.67}, "birefringence_at_long_wavelengths": 0.005, "birefringence_at_589_nm": 0.044, "abbe_number": null, "onset_of_direct_absorption_at_1_per_μm_eV": 2.04, "onset_above_band_gap_eV": 1.1, "onset_of_direct_absorption_at_10_per_μm_eV": 2.3, "direct_absorption_at_589_nm_per_μm": 1.4, "efficiency_of_an_ideal_solar_cell_0.5_μm_thick_by_direct_absorption_percent": 9.4}, "structure": {"cell": {"a": 10.482, "b": 4.277, "c": 10.493, "beta": 109.49}, "sites": [["Nb", "1a", 0, 0, 0], ["Nb", "1a", 0.2433, 0, 0.7522], ["Nb", "1a", 0.4949, 0, 0.4888], ["Nb", "1a", 0.7491, 0, 0.2467], ["Nb", "1b", 0.1216, 0.5, 0.3649], ["Nb", "1b", 0.369, 0.5, 0.1232], ["Nb", "1b", 0.6265, 0.5, 0.8766], ["Nb", "1b", 0.87, 0.5, 0.6216], ["Ru", "1a", 0.2432, 0, 0.9994], ["Ru", "1a", 0.4974, 0, 0.7479], ["Ru", "1a", 0.741, 0, 0.4911], ["Ru", "1a", 0.9996, 0, 0.2431], ["Ru", "1b", 0.1196, 0.5, 0.6282], ["Ru", "1b", 0.3698, 0.5, 0.3642], ["Ru", "1b", 0.6282, 0.5, 0.1275], ["Ru", "1b", 0.8774, 0.5, 0.8774], ["Sb", "1a", 0.4969, 0, 0.9992], ["Sb", "1a", 0.7475, 0, 0.7467], ["Sb", "1a", 0.997, 0, 0.4957], ["Sb", "1b", 0.3703, 0.5, 0.6204], ["As", "1a", 0.2467, 0, 0.2459], ["As", "1b", 0.1215, 0.5, 0.8746], ["As", "1b", 0.6215, 0.5, 0.3699], ["As", "1b", 0.8737, 0.5, 0.1225]], "relaxed_in": "r²SCAN", "starting_structure": "a calculated one from the Open Quantum Materials Database"}, "ground_state": {"method": "r²SCAN", "program": "dft", "energy_above_hull_meV_per_atom": 18, "magnetic_order": "none"}, "notes_on_the_results": {"notes": ["Every transition is moved up by 0.48 eV, which makes the least direct gap 1.40 eV, as in HSE06. The band gap in HSE06 is 0.94 eV, and without phonons nothing is absorbed between the two.", "The transition across r²SCAN's least direct gap, at a point near k = (0.13, 0.5, −0.13), is forbidden or nearly so: its Kane energy 2|p|²/m is under 0.01 eV. The first transition at that point whose mean Kane energy is 1 eV or more lies 0.88 eV higher.", "Direct absorption that is under 1 per μm, but can still matter in a thick piece, begins at the least direct gap of 1.40 eV.", "The polarisations' onsets lie close together: their spread, from where one reaches 1 per μm to where all do, is 0.04 eV.", "Up to 8 eV, the mean ε₂, smoothed by 0.1 eV, has peaks of 32 at 2.6 eV, 26 at 4.7 eV and 9.6 at 7.0 eV.", "Light of 589 nm lies above the direct gap, so the index there is the real part of a complex one, which we haven't tested and which can change fast with the wavelength. The mean index rises by 0.7337 from 656 to 486 nm, for an Abbe number of 6.3, which doesn't count, since the crystal absorbs at or near those wavelengths.", "Sunlight (AM1.5G) offers 51.5 mA/cm² above the band gap of 0.94 eV, of which a film 500 nm thick on a mirror, with no reflection at its front, absorbs 16.4 by direct transitions. With only the radiative loss of a perfect absorber with that gap, a film's efficiency would be 9.4%. With so indirect a gap a real film also absorbs with a phonon's help, as silicon does, and could be far more efficient.", "The remaining notes are on the crystal's structure and ground state.", "In r²SCAN, a gap as narrow as this crystal's is often half the real one, or less."]}, "run_times": {"this_property": ["HSE06 single point with band energies (24 atoms, 48 k-points, bands at 6 k-points): 90 s on 32 vCPUs (Intel Xeon).", "r²SCAN single point with independent-particle optics (24 atoms, 72 k-points, 36-point k-mesh for the optics, 343 bands, k·p interpolation between the k-points): 3.0 min on 16 vCPUs (Intel Xeon).", "r²SCAN single point with independent-particle optics (24 atoms, 72 k-points, 1 k-point for the optics, 113 empty bands): 86 s on 16 vCPUs (Intel Xeon).", "Together these used 2.0 vCPU-hours."]}}